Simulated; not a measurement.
{"formula": "CeRhIn5", "space_group": "P4/mmm", "property": "relaxed structure and ground state", "method": {"name": "AM05", "program": "VASP 6.6.1", "in_general": "The crystal is relaxed with density functional theory in VASP, a plane-wave PAW code, using AM05, a GGA functional, with spin. DFT starts from a learned potential's guess (PET-MAD or PET-OMat) where that lies near the starting structure, and from the starting structure too where the guess goes far. A few collinear magnetic orders are tried wherever a moment survives, and the relaxation keeps the starting symmetry unless such an order lowers it. All this is at 0 K, for perfectly ordered crystals, without zero-point energy, spin–orbit coupling, a Hubbard U or long-range dispersion forces. VASP gives the energies, forces and stresses, and our own optimiser moves the atoms and the cell, with the stress corrected for the finite cutoff."}, "notes": ["Ce's 4f electrons are in the valence. Functionals often place such levels poorly, and we haven't tested AM05 on them."], "caution": "Some of these results are doubtful; see the notes after them.", "structure": {"cell": {"a": 4.629, "c": 7.431}, "sites": [["Ce", "1a", 0, 0, 0], ["Rh", "1b", 0, 0, 0.5], ["In", "1c", 0.5, 0.5, 0], ["In", "4i", 0, 0.5, 0.3023]], "relaxed_in": "AM05", "starting_structure": "a calculated one from the Materials Project", "before_relaxation": {"space_group": "P4/mmm", "cell": {"a": 4.696, "c": 7.536}, "sites": [["Ce", "1a", 0, 0, 0], ["Rh", "1b", 0, 0, 0.5], ["In", "1c", 0.5, 0.5, 0], ["In", "4i", 0, 0.5, 0.3048]]}}, "values": {"volume_Å3_per_atom": 22.74, "density_g_per_cm3": 8.52, "formation_energy_eV_per_atom": -0.452, "band_gap_eV": 0.0, "magnetic_order": "ferromagnetic", "net_spin_moment_μB_per_formula_unit": 0.71, "largest_atomic_spin_moment_μB": 0.57}, "notes_on_the_results": {"notes": ["Relaxed CeRhIn₅: space group P4/mmm, 7 atoms in the primitive cell, 22.74 Å³ per atom, 8.52 g/cm³", "Neighbours: Ce has 12 In (8 at 3.23 and 4 at 3.27 Å). Rh has 8 In at 2.74 Å [cube]. In1 has 8 In at 3.23 Å and 4 Ce at 3.27 Å [cuboctahedron]. In2 has 2 Rh at 2.74 Å, 7 In (1 at 2.94, 2 at 3.23 and 4 at 3.27 Å) and 2 Ce at 3.23 Å. The shortest Ce–Rh distance is 3.72 Å.", "Formation energy: −0.452 eV per atom, from fcc Ce (space group Fm-3m), fcc Rh (space group Fm-3m) and tetragonal In (space group I4/mmm).", "Magnetism: undecided, since the lowest states are too close to rank with confidence. One has opposed spins and no net moment, and the results here are for another, which is ferromagnetic, with a net moment of 0.71 μB per formula unit (μ₀M = 0.052 T). The moments within atomic spheres, whose radii are about 0.4 of each atom's shortest bond and so grow with it, are Ce 0.57 μB.", "This is the lowest state found from nine collinear starts. On the structure relaxed from parallel spins, rougher runs with fewer k-points give the states these energies in meV per Ce, by the share of Ce–Ce pairs that are opposed: none at 4.64 Å and half at 7.45 Å, −3.9; none at 4.64 Å and all at 7.45 Å, −1.8; parallel (0.5 μB on Ce), 0; all at 4.64 Å and all at 7.45 Å, +12.2. With each relaxed and with the full k-points, the best other state lies 0.9 meV per Ce higher. The list leaves out further states, from +15.8 up.", "Band gap (AM05): none, so it is a metal. The density of states at the Fermi level, averaged over about 0.1 eV, is 0.98 per eV per atom. Its spin polarisation is 43%, in favour of the majority spin."]}, "run_times": {"this_calculation": ["VASP, AM05 single point, 17 runs: from 84 s (7 atoms, 150 k-points, light settings) to 68 min (14 atoms, 128 k-points, spin-polarised, light settings) on 16 vCPUs, summing to 3.2 h.", "VASP, AM05 single point, 3 runs (28 atoms, spin-polarised): from 43 min (72 k-points) to 6.8 h (64 k-points, light settings) on 32 vCPUs (AMD EPYC), summing to 8.4 h.", "The learned potential PET-OMat, finite-difference Hessian to precondition DFT's relaxation, 6 runs: from 8 s (14 atoms) to 13 s (7 atoms) on 4 vCPUs, summing to 62 s.", "VASP, AM05 relaxation, 5 runs (spin-polarised): from 9.5 min (7 atoms, 294 k-points, 3 steps) to 39 min (14 atoms, 144 k-points, 3 steps) on 16 vCPUs, summing to 88 min.", "VASP, AM05 relaxation (28 atoms, 72 k-points, spin-polarised, 3 steps): 68 min on 32 vCPUs (AMD EPYC).", "VASP, AM05 single point with band energies (7 atoms, 288 k-points, bands at 88 k-points, spin-polarised): 37 min on 16 vCPUs (AMD EPYC).", "Together these used 391 vCPU-hours."]}}